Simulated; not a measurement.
{"formula": "GdBiCuO4", "space_group": "I4mm", "property": "orbital make-up of the electronic states", "method": {"name": "r²SCAN+U+rVV10 (U = 3 eV on Cu), with Löwdin's projections of the states", "program": "our DFT code", "known_error": "In our tests on eleven compounds of Cr to Ni, VASP's U, which acts on other orbitals than our DFT code's, gave the d states 1 to 9 points more of the valence edge, in one made the lowest empty state another band's, and moved the d states' centre up by up to 0.4 eV and the anion's p down by up to 0.6 in the five where those were compared, while another choice of orbitals often changes a share by 10 to 60% of itself."}, "notes": ["Our DFT code projects the states on free atoms' orbitals, made orthogonal by Löwdin's method, and our own script averages over energy, so counts and shares are approximate.", "A shell's centre is the mean energy of the middle 80% of its filled states, over all its element's atoms, and its marks are the means around their 10% and 90% points. Its count includes its share of the bonds, so a formally empty shell has one too.", "What a shell has below the lowest energy that is counted, as in the 2s bands of N, O and F, is left out, so its count can be short.", "r²SCAN puts Gd's filled 4f states about 3 eV too high, and its empty ones too low.", "Energies are from the valence-band top, and states are counted down to −12 eV, or −17 for Bi 6s. A shell may have gaps between its marks, so its centre is a mean and needn't be a level. Weight in a distant band can pull a mark far out, and the centre too.", "The U lowers the filled states of the shell that it acts on and raises the empty ones, so these figures depend on its size.", "The shares of the highest filled and the lowest empty state are means over any states that are degenerate with them. Those within 0.3 eV can differ, since a flatter band nearby can outweigh that state.", "The rest of the states lies in shells that aren't named, such as most elements' outer s, or in no orbital, as between the atoms. Most metals' empty p shells aren't projected on, so their neighbours' counts and shares take in part of that weight.", "The d shell of Gd is wide enough to take in part of the neighbours' states, so its weight in the filled states can be too high.", "These states are calculated without spin–orbit coupling, which would split Bi 6p and Gd 4f.", "The remaining notes are on the crystal's structure and ground state.", "In our tests on ten oxides and oxychlorides of divalent Cu, the gap in r²SCAN with a U missed measured ones by 0.4 eV on average, and was from 1.0 too narrow to 0.4 too wide.", "r²SCAN+U+rVV10 can choose the wrong magnetic order, or give one to a crystal that really has none.", "Where Cu is beyond divalent, the gap and the moments can be false: r²SCAN with a U gave both to LaCuO₃, whose films are paramagnetic metals (Wang et al., arXiv:2504.07369, 2025)."], "caution": "The crystal's structure or ground state is in some doubt; see the notes after the results.", "values": {"filled_shells": {"Gd 5d": {"electrons_per_atom": 1.2, "centre_eV": -3.16, "lower_mark_eV": -5.5, "upper_mark_eV": -1.1}, "Gd 4f": {"electrons_per_atom": 7.1, "centre_eV": -2.53, "lower_mark_eV": -2.9, "upper_mark_eV": -1.9}, "Bi 6s": {"electrons_per_atom": 1.8, "centre_eV": -8.13, "lower_mark_eV": -10.2, "upper_mark_eV": -0.8}, "Bi 6p": {"electrons_per_atom": 1.4, "centre_eV": -3.78, "lower_mark_eV": -5.1, "upper_mark_eV": -1.5}, "Cu 3d": {"electrons_per_atom": 9.2, "centre_eV": -3.95, "lower_mark_eV": -5.6, "upper_mark_eV": -1.9}, "O 2p": {"electrons_per_atom": 5.0, "centre_eV": -2.5, "lower_mark_eV": -5.2, "upper_mark_eV": -0.7}}, "shares_within_0.3_eV_of_the_valence_band_top_percent": {"O 2p": 73, "Cu 3d": 11, "Bi 6s": 6, "Gd 4f": 3, "Bi 6p": 2, "Gd 5d": 1, "the rest": 3}, "shares_within_0.3_eV_of_the_conduction_band_bottom_percent": {"Cu 3d": 65, "O 2p": 18, "Gd 5d": 1, "the rest": 16}, "shares_of_the_highest_filled_state_percent": {"O 2p": 76, "Cu 3d": 19, "Gd 4f": 2, "the rest": 3}, "shares_of_the_lowest_empty_state_percent": {"Cu 3d": 68, "O 2p": 13, "Gd 5d": 1, "the rest": 18}}, "structure": {"cell": {"a": 3.885, "c": 12.371}, "sites": [["Gd", "2a", 0, 0, 0], ["Bi", "2a", 0, 0, 0.299], ["Cu", "2a", 0, 0, 0.6321], ["O", "4b", 0, 0.5, 0.1206], ["O", "4b", 0, 0.5, 0.3903]], "relaxed_in": "r²SCAN+U+rVV10 (U = 3 eV on Cu)", "starting_structure": "a calculated one, made by putting other elements into a structure from the Materials Project or the Crystallography Open Database and relaxing it with the learned potential PET-OMat"}, "ground_state": {"method": "r²SCAN+U+rVV10", "program": "our DFT code", "energy_above_hull_meV_per_atom": 31, "magnetic_order": "antiferromagnetic"}, "notes_on_the_results": {"notes": ["The remaining notes are on the crystal's structure and ground state.", "The electrons with a U may settle in several states, and this is the lowest that a search found in this cell."]}, "run_times": {"this_property": ["Our DFT code, r²SCAN+U+rVV10 single point with density of states (14 atoms, 5×5×5 k-mesh, 1,210-point k-mesh for the density of states, spin-polarised): 2.0 min on 16 vCPUs (Intel Xeon)."]}}